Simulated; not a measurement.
{"formula": "V2Ni3Ir4", "space_group": "C2/m", "property": "magnetic ordering temperature, exchange couplings and magnons", "method": {"name": "r²SCAN linear response, with a classical Monte Carlo", "program": "The DFT code and UppASD 6.0.2"}, "notes": ["The spins are turned slightly, with all the electrons free to relax, and the energy is mapped on E = −Σ J e·e over pairs of unit vectors, so a positive J favours parallel spins.", "The Curie–Weiss temperature is much rougher than an ordering temperature, and can have the wrong sign where couplings compete.", "A coupling's neighbours are the number of such pairs that an atom of its first site has, on average.", "An element's sites are numbered as they come in the structure.", "The values leave out spin–orbit coupling."], "caution": "Some of these results are doubtful; see the notes after them.", "structure": {"cell": {"a": 8.094, "b": 3.771, "c": 7.808, "beta": 105.67}, "sites": [["V", "4i", 0.3309, 0, 0.7821], ["Ni", "2a", 0, 0, 0], ["Ni", "4i", 0.3339, 0, 0.4518], ["Ir", "4i", 0.0055, 0, 0.338], ["Ir", "4i", 0.3372, 0, 0.1133]], "relaxed_in": "r²SCAN", "starting_structure": "a calculated one from the Alexandria database"}, "values": {"curie_temperature_K": 126, "mean_field_temperature_K": 164, "curie_weiss_temperature_K": 152, "model_keeps_the_order": true, "magnon_bandwidth_meV": 336, "mean_spins_with_what_they_induce_μB": {"Ni1": 0.5, "Ni2": 0.46}, "chief_couplings": [{"pair": "Ni2–Ni2", "distance_Å": 2.55, "neighbours": 2, "J_meV": 10.0}, {"pair": "Ni2–Ni2", "distance_Å": 2.59, "neighbours": 1, "J_meV": 6.3}, {"pair": "Ni2–Ni2", "distance_Å": 3.77, "neighbours": 2, "J_meV": -1.0}, {"pair": "Ni2–Ni2", "distance_Å": 4.46, "neighbours": 4, "J_meV": 1.7}, {"pair": "Ni2–Ni2", "distance_Å": 4.57, "neighbours": 2, "J_meV": 2.6}, {"pair": "Ni1–Ni1", "distance_Å": 3.77, "neighbours": 2, "J_meV": 0.11}, {"pair": "Ni1–Ni1", "distance_Å": 4.46, "neighbours": 4, "J_meV": 1.7}, {"pair": "Ni1–Ni2", "distance_Å": 3.82, "neighbours": 2, "J_meV": 0.8}, {"pair": "Ni1–Ni2", "distance_Å": 4.51, "neighbours": 4, "J_meV": 1.1}, {"pair": "Ni1–Ni2", "distance_Å": 5.37, "neighbours": 4, "J_meV": 1.4}]}, "ground_state": {"method": "r²SCAN", "program": "dft", "energy_above_hull_meV_per_atom": 66, "magnetic_order": "ferromagnetic"}, "notes_on_the_results": {"notes": ["In this calculation it is a metal. The moments on V (0.23 μB), Ir1 (0.16 μB) and Ir2 (0.13 μB) count as induced, and not as spins. Induced moments are by Hirshfeld's partitioning.", "All of one atom's couplings add up to: Ni1 +26.2, Ni2 +47.1 meV. The model fades them out between 12 and 24 Å, and each sum is of the faded ones, though the chief couplings are given whole. Couplings that aren't listed change these sums markedly.", "In the model this order is stable against every small turn, so no spiral, canting or other order lies lower.", "Moments this small change their size as they turn, which the model leaves out, so the temperatures may be wrong by a factor of two or more.", "The magnons are from linear spin-wave theory without anisotropy, and the stiffness D of ħω = Dq² is 697 meV Å², the geometric mean of three principal values that run from 320 to 1000. That is an exchange stiffness A of 3.5 pJ/m. But the long waves depend too much on distant couplings for that to be given as a value. The higher magnons would be broadened by the electrons' spin flips. The model holds these small moments at a fixed size, so its magnons may be far off.", "The response is on a k-mesh of 800 points, with a smearing of 0.1 eV.", "A metal's distant couplings converge slowly. In our test on 142 metals of up to 16 atoms, by the force theorem, a k-mesh 1.5 times as fine, with the couplings faded out by 36 Å, changed the mean-field temperature by a median 1%. It changed those stiffnesses and magnon speeds that we would give as values by a median 3%, and one in ten by over 14%, and it reversed the order's stability against small turns in 9 of the metals.", "The remaining notes are on the crystal's structure and ground state.", "DFT often gives a metal weak moments that the real one lacks, so this one's may not be real."]}, "run_times": {"this_property": ["r²SCAN single point (9 atoms, 144 k-points, spin-polarised, light settings): 18 s on 4 vCPUs (Intel Xeon).", "r²SCAN single point with exchange couplings (9 atoms, 800 k-points, spin-polarised): 10 min on 16 vCPUs (Intel Xeon).", "UppASD, classical Heisenberg Monte Carlo temperature scan with the model's ground state and spin waves (3 spins and 2,284 couplings per cell, supercells of some thousands of spins): 4.8 min on 4 vCPUs (AMD EPYC).", "Together these used 3.0 vCPU-hours."]}}